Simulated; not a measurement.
{"formula": "Ca2AsI", "space_group": "R-3m", "property": "infrared spectrum", "method": {"name": "r²SCAN+rVV10, from the harmonic vibrations at Γ and the Born charges, with the response to a field in r²SCAN", "program": "dft", "known_error": "In our tests of r²SCAN on 200 measured infrared and Raman lines of 41 crystals, half of the frequencies were within 1.6% and nine in ten within 7%, soft ones worst, but no intensity was compared with a measurement."}, "notes": ["By symmetry, the optical modes are A1g + Eg, seen in Raman spectra alone; and 2A2u + 2Eu, seen in infrared spectra alone.", "Only a few kinds of bond are examined in naming a mode's motion, so it may also stretch others.", "The lines are at their harmonic, transverse frequencies. Stability away from Γ wasn't calculated. Intensities are areas, averaged over directions and for a mole of the formula as it's written. A relative one has the largest as 100, and is null where symmetry forbids the line. Brackets give the direction of the field that is absorbed. Only the main shares of the kinetic energy are given.", "The values leave out spin–orbit coupling.", "The remaining notes are on the crystal's structure and ground state.", "The gap in r²SCAN+rVV10 is typically 20 to 30% too narrow, by our tests."], "structure": {"cell": {"a": 4.361, "c": 22.166}, "sites": [["Ca", "6c", 0, 0, 0.2683], ["As", "3a", 0, 0, 0], ["I", "3b", 0, 0, 0.5]], "relaxed_in": "r²SCAN+rVV10", "starting_structure": "a measured one from the Crystallography Open Database"}, "values": {"infrared_active_lines": 4, "strongest_line_cm-1": 198, "its_intensity_km_per_mol": 775, "total_intensity_km_per_mol": 1102, "highest_polar_longitudinal_frequency_cm-1": 259, "lines": [{"frequency_cm-1": 65, "symmetry": "Eu (⊥ c)", "relative_intensity": 5, "raman_active": false, "kinetic_energy": "I 55%, As 24%, Ca 21%"}, {"frequency_cm-1": 100, "symmetry": "A2u (∥ c)", "relative_intensity": 5, "raman_active": false, "kinetic_energy": "I 55%, Ca 24%, As 21%"}, {"frequency_cm-1": 162, "symmetry": "Eg", "relative_intensity": null, "raman_active": true, "kinetic_energy": "Ca 100%"}, {"frequency_cm-1": 187, "symmetry": "A2u (∥ c)", "relative_intensity": 32, "raman_active": false, "kinetic_energy": "As 52%, Ca 48%", "motion": "stretches Ca–As"}, {"frequency_cm-1": 198, "symmetry": "Eu (⊥ c)", "relative_intensity": 100, "raman_active": false, "kinetic_energy": "Ca 50%, As 50%", "motion": "stretches Ca–As"}, {"frequency_cm-1": 237, "symmetry": "A1g", "relative_intensity": null, "raman_active": true, "kinetic_energy": "Ca 100%"}]}, "ground_state": {"method": "r²SCAN+rVV10", "program": "dft", "energy_above_hull_meV_per_atom": 0, "magnetic_order": "none"}, "notes_on_the_results": {"notes": ["The Born charges, as means over directions and each element's atoms, are 2.20 for Ca, −2.93 for As and −1.47 for I."]}, "run_times": {"this_property": ["r²SCAN+rVV10 finite-difference Γ-point phonons with their ground state (4 atoms, 108 k-points): 19 s on 4 vCPUs (AMD EPYC).", "r²SCAN DFPT permittivity and Born charges with their ground state (4 atoms, 108 k-points, further k-points of its own for the field's response): 33 s on 4 vCPUs (Intel Xeon Platinum 8375C).", "Together these used 3.5 vCPU-minutes."]}}